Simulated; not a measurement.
{"formula": "Y3Co4B4N3", "space_group": "I4/mmm", "property": "surface energy and work function", "of": {"face": "(0 0 1)", "termination": "N, with Y at 0.16 Å beneath it as cut"}, "method": {"name": "r²SCAN on a slab", "program": "dft", "known_error": "In our r²SCAN tests, work functions were 0.2 eV too low on average and up to 0.7 (37 faces of 16 crystals), and five elements' mean surface energies within 21% of measurement; compounds' are untested."}, "notes": ["The surface stress is rough: in our test on one face of a metal, it went from 0.8 to 1.9 N/m with the mesh and the thickness.", "The cut breaks 33.3 Y–Y (3.51 Å) and 16.7 Y–N (2.36 Å) bonds per nm², for the two new faces together.", "The slab is bare and stoichiometric. A learned potential (PET-OMat) chose its cut and starting positions, from which r²SCAN relaxed it. A reconstruction may have been missed, and no other thickness was tried."], "structure": {"cell": {"a": 3.466, "c": 25.137}, "sites": [["Y", "2a", 0, 0, 0], ["Y", "4e", 0, 0, 0.3001], ["Co", "8g", 0, 0.5, 0.1017], ["B", "4e", 0, 0, 0.1457], ["B", "4e", 0, 0, 0.4405], ["N", "2b", 0, 0, 0.5], ["N", "4e", 0, 0, 0.2061]], "relaxed_in": "r²SCAN", "starting_structure": "a calculated one, made by putting other elements into a structure from the Materials Project or the Crystallography Open Database and relaxing it with the learned potential PET-OMat", "slab": {"atoms": 14, "thickness_A": 12.6, "surface_cell": {"a": 3.47, "b": 3.47, "gamma": 90.0}}}, "values": {"surface_energy_J_per_m2": 1.2, "work_function_eV": 2.38, "tensile_surface_stress_averaged_over_directions_N_per_m": 3.5, "outer_atoms_move_out_from_slab_middle_A": {"N": 0.0}}, "ground_state": {"method": "r²SCAN", "program": "dft", "energy_above_hull_meV_per_atom": 34, "magnetic_order": "none"}, "run_times": {"this_property": ["The learned potential PET-OMat, first guess at the structure, which DFT may not use (14 atoms): 7 s on 4 vCPUs (AMD EPYC).", "The learned potential PET-OMat, screening and relaxations of candidate slabs, 4 runs: from 2.1 min (at most 200 atoms, 1 face) to 4.6 min (at most 112 atoms, 13 faces) on 16 vCPUs, summing to 13 min.", "r²SCAN relaxation in a fixed cell, 5 runs (cell with vacuum): from 13 s (14 atoms, 121 k-points, 5 steps) to 6.2 min (112 atoms, 18 k-points, 7 steps) on 16 vCPUs (Intel Xeon), summing to 15 min.", "r²SCAN single point (14 atoms, 256 k-points, cell with vacuum): 26 s on 4 vCPUs (Intel Xeon).", "r²SCAN single point, 9 runs: from 33 s (14 atoms, 1,536 k-points) to 9.3 min (112 atoms, 32 k-points, cell with vacuum) on 16 vCPUs (Intel Xeon), summing to 26 min.", "Together these used 15 vCPU-hours.", "These runs were for 5 cuts of its faces together."]}}